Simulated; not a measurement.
{"material": "amorphous P₀.₆Al₀.₄O₂.₁ on GaN", "family": "amorphous insulators on GaN and silicon carbide", "design": {"channel": "GaN", "host": "P", "guest": "Al", "share": 0.4, "nitrogen": 0}, "what": "one cell of amorphous P₀.₆Al₀.₄O₂.₁", "formula": "Al15O80P23", "method": "Quenched from the melt with the learned potential PET-MAD, which also gave the vibrations, and relaxed with its cell in r²SCAN (our DFT code). The gap with vibrations is from one snapshot, so its difference from the gap at rest is noisy. A gap is at Γ. It passes over one filled level for every 20 anions, and up to as many empty ones that are spread over fewer than ten atoms. The optical permittivity is from r²SCAN in VASP.", "check_against_measurements": {"summary": "Barriers for holes were compared with 18 photoemission values from three groups, mostly of simple oxides on GaN. A change of insulator within one group's values was 0.63 eV off, against 1.03 eV for predicting no change, but among the metal oxides alone it was hardly better than predicting no change. Barriers for electrons failed the same check (1.6 eV off, no better than no change), and oxynitrides, the interface's own dipole and the other properties are unchecked.", "properties": {"barrier for holes": {"bar": "missed, with an error in a change of 0.63 eV, where 0.5 was allowed and predicting no change gives 1.03", "least_change_taken_as_resolved": "0.65 eV"}}, "failed": {"barrier for electrons": "an error in a change of 1.63 eV, against a bar of 0.50 and 1.60 for predicting no change"}}, "known_limit": "Against 12 measured cases on GaN and SiC, ten of this method's conduction edges were within about 0.8 eV, as often high as low. MgO's was about 3 eV too low, and that of an oxide of Al and Ti 1.5 eV too high. So a change in the barrier for electrons between insulators was no better than predicting none.", "caveats": ["By our own rule, a cell is partly crystallised if its cations' strongest Bragg peak is over half a perfect crystal's. Glassy ones have 0.15 to 0.4 of it, and some lie between.", "The hybrid's gaps of these glasses can miss those of real films by about 2 eV either way. Silica's is 9.9 eV against a measured 8.9 (Afanas'ev and Stesmans, 2000), and MgO's barriers on GaN are 2.3 eV for holes and 0.1 for electrons, against a measured 1.2 and 2.8 (Supardan and colleagues, 2019)."], "quench_ps": 13.8, "partly_crystallised": false, "density_g_cm3": 2.143, "optical_permittivity_zz": 2.072, "gap_ev": {"r2scan": 5.181, "hse06": 6.277, "dielectric_dependent_pbe0": 9.465, "dielectric_dependent_pbe0_with_vibrations": 8.915}, "cations": {"Al": {"anions_around": 4.267, "median_bond_angstrom": 1.778}, "P": {"anions_around": 4.0, "median_bond_angstrom": 1.528}}, "largest_force_left_ev_angstrom": 0.018, "structure_from_learned_potential": {"lattice_angstrom": [[12.175, 0.0, 0.0], [0.0, 12.175, 0.0], [0.0, 0.0, 12.175]], "sites_fractional": [["O", 0.6257, 0.4055, 0.2031], ["Al", 0.0201, 0.2649, 0.8831], ["O", 0.0487, 0.4938, 0.281], ["O", 0.4368, 0.7328, 0.2323], ["Al", 0.6892, 0.475, 0.8997], ["O", 0.5478, 0.2834, 0.5662], ["Al", 0.4841, 0.4062, 0.2374], ["O", 0.2277, 0.589, 0.2455], ["O", 0.7536, 0.5554, 0.0099], ["Al", 0.9216, 0.4417, 0.3192], ["O", 0.0665, 0.206, 0.7634], ["O", 0.2226, 0.0319, 0.2449], ["O", 0.3266, 0.2922, 0.5141], ["O", 0.1649, 0.6669, 0.7508], ["O", 0.2334, 0.9209, 0.0635], ["O", 0.4878, 0.9219, 0.6772], ["O", 0.1694, 0.7876, 0.9194], ["O", 0.488, 0.692, 0.51], ["P", 0.9703, 0.0378, 0.5823], ["P", 0.9049, 0.093, 0.9815], ["O", 0.5803, 0.6303, 0.336], ["O", 0.936, 0.0942, 0.2841], ["O", 0.8729, 0.0482, 0.6557], ["O", 0.6591, 0.9968, 0.177], ["O", 0.1902, 0.188, 0.6132], ["Al", 0.4484, 0.3748, 0.5064], ["P", 0.3016, 0.1747, 0.5478], ["O", 0.6007, 0.8762, 0.5141], ["Al", 0.8044, 0.3196, 0.4879], ["Al", 0.994, 0.8029, 0.5714], ["O", 0.716, 0.3712, 0.3853], ["P", 0.077, 0.4756, 0.9868], ["O", 0.4421, 0.5031, 0.5886], ["Al", 0.4398, 0.8188, 0.767], ["P", 0.6066, 0.1847, 0.513], ["O", 0.3016, 0.7251, 0.0591], ["O", 0.1229, 0.205, 0.3201], ["P", 0.6864, 0.8054, 0.8704], ["O", 0.7451, 0.9133, 0.8783], ["O", 0.2279, 0.0718, 0.7924], ["O", 0.9606, 0.5019, 0.9879], ["O", 0.3214, 0.207, 0.2678], ["O", 0.6919, 0.9483, 0.6841], ["P", 0.5907, 0.951, 0.6121], ["O", 0.9966, 0.6981, 0.877], ["P", 0.1125, 0.5635, 0.1973], ["O", 0.5675, 0.807, 0.8398], ["P", 0.2285, 0.1421, 0.3168], ["O", 0.5028, 0.1424, 0.1945], ["P", 0.7214, 0.3482, 0.2595], ["P", 0.2776, 0.8226, 0.9868], ["O", 0.2975, 0.8195, 0.7079], ["O", 0.3646, 0.8525, 0.9071], ["O", 0.7535, 0.7169, 0.8096], ["O", 0.8235, 0.8869, 0.25], ["P", 0.519, 0.6376, 0.2303], ["P", 0.1477, 0.121, 0.7193], ["O", 0.8801, 0.2979, 0.8506], ["O", 0.453, 0.5401, 0.1897], ["O", 0.1385, 0.7752, 0.5782], ["O", 0.2965, 0.6483, 0.589], ["O", 0.9839, 0.138, 0.5096], ["P", 0.1825, 0.9233, 0.1873], ["O", 0.6892, 0.3315, 0.9161], ["O", 0.7275, 0.1592, 0.8015], ["O", 0.1389, 0.4723, 0.1003], ["O", 0.0045, 0.1698, 0.9921], ["O", 0.0607, 0.9218, 0.1828], ["O", 0.0607, 0.6616, 0.1491], ["O", 0.0766, 0.028, 0.6584], ["Al", 0.6036, 0.7558, 0.4253], ["P", 0.8294, 0.6362, 0.476], ["P", 0.4325, 0.6274, 0.5995], ["O", 0.8957, 0.0091, 0.0698], ["O", 0.5822, 0.0764, 0.5778], ["O", 0.6297, 0.8335, 0.303], ["O", 0.8538, 0.5407, 0.4007], ["O", 0.2345, 0.8295, 0.2486], ["O", 0.7989, 0.1735, 0.9922], ["Al", 0.892, 0.6983, 0.7754], ["P", 0.2274, 0.7357, 0.6533], ["O", 0.3348, 0.1439, 0.0668], ["P", 0.6543, 0.6317, 0.0204], ["P", 0.7052, 0.9295, 0.2738], ["O", 0.6123, 0.653, 0.138], ["O", 0.4565, 0.6749, 0.713], ["O", 0.7051, 0.0196, 0.3626], ["O", 0.7692, 0.586, 0.5841], ["O", 0.9278, 0.3184, 0.4034], ["O", 0.109, 0.3725, 0.9232], ["O", 0.1532, 0.5748, 0.927], ["O", 0.5768, 0.5726, 0.9393], ["O", 0.9759, 0.9329, 0.5129], ["O", 0.7451, 0.7181, 0.4433], ["O", 0.9347, 0.8022, 0.6959], ["P", 0.7715, 0.2419, 0.8836], ["Al", 0.9247, 0.9799, 0.208], ["Al", 0.6272, 0.1157, 0.2698], ["P", 0.1169, 0.6815, 0.8699], ["O", 0.83, 0.3994, 0.2173], ["O", 0.5664, 0.1732, 0.3964], ["O", 0.7182, 0.4852, 0.7574], ["O", 0.4207, 0.322, 0.1401], ["O", 0.9028, 0.0463, 0.8665], ["O", 0.9064, 0.5579, 0.7281], ["O", 0.7198, 0.2254, 0.2371], ["Al", 0.7865, 0.0196, 0.7729], ["Al", 0.2984, 0.7063, 0.2035], ["O", 0.8354, 0.3961, 0.6096], ["O", 0.7316, 0.2026, 0.5265], ["Al", 0.9861, 0.1856, 0.3731], ["O", 0.6842, 0.7541, 0.9931], ["P", 0.401, 0.1981, 0.1507], ["P", 0.8096, 0.4999, 0.6733], ["O", 0.259, 0.1063, 0.4349], ["O", 0.4606, 0.4048, 0.373], ["O", 0.3801, 0.1032, 0.6004], ["O", 0.9393, 0.6891, 0.502]]}, "structure_after_r2scan": {"lattice_angstrom": [[12.464, -0.108, 0.726], [-0.108, 11.923, -0.702], [0.726, -0.702, 12.582]], "sites_fractional": [["O", 0.6619, 0.4113, 0.2283], ["Al", 0.0105, 0.2772, 0.8568], ["O", 0.0551, 0.4707, 0.2745], ["O", 0.4056, 0.724, 0.2195], ["Al", 0.6794, 0.4888, 0.9084], ["O", 0.5508, 0.2917, 0.5775], ["Al", 0.5197, 0.4037, 0.2477], ["O", 0.2108, 0.5928, 0.2184], ["O", 0.7393, 0.598, 0.998], ["Al", 0.9332, 0.4184, 0.3296], ["O", 0.0661, 0.2247, 0.7302], ["O", 0.2025, 0.0508, 0.2231], ["O", 0.3537, 0.2623, 0.5017], ["O", 0.1667, 0.6646, 0.7451], ["O", 0.2474, 0.9288, 0.0539], ["O", 0.4874, 0.929, 0.6972], ["O", 0.1747, 0.7944, 0.9161], ["O", 0.5131, 0.6804, 0.5371], ["P", 0.9719, 0.0289, 0.5823], ["P", 0.898, 0.1093, 0.9695], ["O", 0.5375, 0.6747, 0.34], ["O", 0.9655, 0.0954, 0.2781], ["O", 0.874, 0.0481, 0.6615], ["O", 0.6427, 0.9608, 0.2066], ["O", 0.1989, 0.1689, 0.5807], ["Al", 0.4614, 0.3612, 0.5043], ["P", 0.3139, 0.144, 0.5151], ["O", 0.5957, 0.8886, 0.5184], ["Al", 0.8018, 0.3134, 0.4942], ["Al", 0.0019, 0.7936, 0.5809], ["O", 0.7214, 0.3503, 0.3979], ["P", 0.0592, 0.4921, 0.9771], ["O", 0.4343, 0.4909, 0.5898], ["Al", 0.4397, 0.8143, 0.7642], ["P", 0.6079, 0.1806, 0.5336], ["O", 0.2923, 0.7238, 0.0414], ["O", 0.1362, 0.2188, 0.351], ["P", 0.6678, 0.814, 0.8673], ["O", 0.7063, 0.9339, 0.8763], ["O", 0.2187, 0.0966, 0.765], ["O", 0.9467, 0.5244, 0.9889], ["O", 0.3187, 0.2205, 0.2481], ["O", 0.6893, 0.9562, 0.6791], ["P", 0.5874, 0.9602, 0.6258], ["O", 0.9981, 0.7149, 0.8768], ["P", 0.0933, 0.5592, 0.1982], ["O", 0.5702, 0.7872, 0.8108], ["P", 0.2344, 0.1517, 0.3073], ["O", 0.4983, 0.1265, 0.2437], ["P", 0.7343, 0.3313, 0.2727], ["P", 0.2796, 0.8197, 0.9763], ["O", 0.2949, 0.8258, 0.7055], ["O", 0.3718, 0.845, 0.8984], ["O", 0.7593, 0.731, 0.8274], ["O", 0.8368, 0.8915, 0.2066], ["P", 0.5, 0.6502, 0.2324], ["P", 0.1465, 0.1293, 0.6921], ["O", 0.8741, 0.3066, 0.8436], ["O", 0.4756, 0.5278, 0.2008], ["O", 0.1437, 0.7625, 0.5841], ["O", 0.3065, 0.6458, 0.5792], ["O", 0.9873, 0.1213, 0.5088], ["P", 0.1738, 0.9339, 0.1671], ["O", 0.6887, 0.3493, 0.933], ["O", 0.7221, 0.1643, 0.8151], ["O", 0.1145, 0.4824, 0.081], ["O", 0.9982, 0.1847, 0.9561], ["O", 0.0605, 0.9254, 0.1424], ["O", 0.0237, 0.6551, 0.1937], ["O", 0.074, 0.0264, 0.6477], ["Al", 0.6147, 0.7559, 0.4361], ["P", 0.8248, 0.6249, 0.4926], ["P", 0.4316, 0.6179, 0.6051], ["O", 0.897, 0.0467, 0.0653], ["O", 0.5725, 0.0899, 0.6124], ["O", 0.6882, 0.8163, 0.3259], ["O", 0.8588, 0.5192, 0.4199], ["O", 0.2116, 0.8434, 0.2279], ["O", 0.7967, 0.196, 0.9921], ["Al", 0.8964, 0.7106, 0.7877], ["P", 0.231, 0.7357, 0.6503], ["O", 0.4032, 0.1095, 0.0732], ["P", 0.6317, 0.6595, 0.0232], ["P", 0.7274, 0.9197, 0.2743], ["O", 0.5961, 0.6848, 0.1451], ["O", 0.4282, 0.6649, 0.7228], ["O", 0.7382, 0.0271, 0.3516], ["O", 0.7672, 0.588, 0.6053], ["O", 0.9312, 0.3076, 0.4157], ["O", 0.0932, 0.3877, 0.9012], ["O", 0.1408, 0.5885, 0.9214], ["O", 0.56, 0.5756, 0.9605], ["O", 0.9811, 0.9129, 0.517], ["O", 0.7353, 0.6875, 0.4592], ["O", 0.9423, 0.8081, 0.7081], ["P", 0.7683, 0.2547, 0.8911], ["Al", 0.9321, 0.9959, 0.1824], ["Al", 0.6265, 0.0975, 0.2887], ["P", 0.1148, 0.6892, 0.8638], ["O", 0.852, 0.3616, 0.2333], ["O", 0.5721, 0.1439, 0.4252], ["O", 0.7119, 0.4922, 0.7702], ["O", 0.4796, 0.2985, 0.1512], ["O", 0.8844, 0.0387, 0.865], ["O", 0.9005, 0.5643, 0.7321], ["O", 0.7079, 0.2091, 0.237], ["Al", 0.7755, 0.0224, 0.7746], ["Al", 0.277, 0.7131, 0.1826], ["O", 0.8308, 0.3957, 0.6141], ["O", 0.7298, 0.1971, 0.5379], ["Al", 0.9986, 0.177, 0.3854], ["O", 0.6341, 0.7815, 0.9892], ["P", 0.4373, 0.1796, 0.1658], ["P", 0.805, 0.5055, 0.6834], ["O", 0.2775, 0.0924, 0.3962], ["O", 0.4836, 0.395, 0.3785], ["O", 0.3747, 0.0561, 0.5501], ["O", 0.9279, 0.6889, 0.5112]]}, "run_times": ["r²SCAN and HSE06 on the channel's crystal in our DFT code (4 atoms): 11 s on 16 vCPUs (Intel Xeon).", "melt, quench and vibrations of the glass with PET-MAD, 6 runs (118 atoms): 1,364 to 1,932 s each on 4 vCPUs (AMD EPYC, Intel Xeon).", "r²SCAN relaxation of the glass in our DFT code, 6 runs (118 atoms): 126 to 935 s each on 16 vCPUs (AMD EPYC, Intel Xeon).", "levels of the glass in our DFT code, once with HSE06 and twice with dielectric-dependent PBE0, 6 runs (118 atoms): 244 to 458 s each on 16 vCPUs (AMD EPYC, Intel Xeon).", "melt and quench of the insulator on the channel with PET-MAD, 10 runs (301 atoms): 722 to 1,872 s each on 16 vCPUs (AMD EPYC, Intel Xeon).", "r²SCAN relaxation of the stack in our DFT code, 10 runs (391 atoms): 508 to 863 s each on 16 vCPUs (AMD EPYC, Intel Xeon)."]}